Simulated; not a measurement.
{"formula": "Zr2Rh5Ga", "space_group": "Pbam", "property": "optical response and colour of a metal", "method": {"name": "r²SCAN", "program": "dft", "known_error": "In our tests on 21 metals, its reflectance near 633 nm missed the measured one by 4 percentage points in the median, but by 19 to 28 in copper, TiN and AuAl₂, and in an earlier test by 38 in VN."}, "notes": ["The spectrum is that of independent particles, without local fields or spin–orbit coupling. The free electrons' damping isn't calculated, but taken as 0.1 eV. The transitions between bands are smeared by 0.1 eV, and their lifetimes, which would smooth peaks and dips, are left out.", "A reflectance is a flat surface's at normal incidence, and the colour is that of its mirror reflection in daylight. They and ε are means over polarisations. The film is free-standing and has that mean ε, and the sunlight is AM1.5G. The sphere is far smaller than the wavelength, and a value for a range is a mean over photon energy.", "The lowest plasmon is taken as the first energy at which ε₁ rises through zero with an ε₂ under 2, or under 5 if that zero is sharp. The strongest peak of energy loss can lie far higher. Over 8 eV ε₁ often grazes zero, so the plasmon can be many eV wide, and another zero could have counted. Its energy hasn't been tested against measurement."], "values": {"unscreened_plasma_energy_of_free_electrons_eV": 3.29, "least_unscreened_plasma_energy_over_polarisations_eV": 2.83, "polarisation_of_plasmon_and_onset": "along a", "lowest_plasmon_eV": 12.71, "interband_onset_eV": null, "reflectance_percent": {"450 nm": 56, "550 nm": 55, "633 nm": 53, "650 nm": 53}, "permittivity_at_633_nm": {"ε1": 17, "ε2": 26}, "interband_ε2": {"0.5 eV": 61, "0.75 eV": 39, "1 eV": 27, "1.25 eV": 18, "1.5 eV": 19, "2 eV": 27, "3 eV": 25, "5 eV": 11}, "colour_CIELAB": {"L*": 79, "a*": -1, "b*": -1, "C*": 1}, "sunlight_absorbed_by_an_opaque_piece_percent": 45, "daylight_through_a_10_nm_film_percent": 15, "width_of_hyperbolic_range_eV": 0.0, "absorption_of_a_small_sphere_in_water_um2_per_um3": {"400 to 700 nm": 8.0, "700 to 1350 nm": 4.5}, "mean_interband_ε2_from_800_to_2500_nm": 30}, "structure": {"cell": {"a": 5.519, "b": 10.932, "c": 4.045}, "sites": [["Zr", "4g", 0.1902, 0.1381, 0], ["Rh", "2b", 0, 0, 0.5], ["Rh", "4g", 0.1956, 0.3895, 0], ["Rh", "4h", 0.0586, 0.747, 0.5], ["Ga", "2d", 0, 0.5, 0.5]], "relaxed_in": "r²SCAN", "starting_structure": "a calculated one from the Alexandria database"}, "ground_state": {"method": "r²SCAN", "program": "dft", "energy_above_hull_meV_per_atom": 0, "magnetic_order": "none"}, "notes_on_the_results": {"notes": ["The free electrons' plasma energy is 3.29 eV (3.8 along a, 2.8 along b and 3.2 along c). The plasmon is given for light polarised along a, where the crystal conducts best. That polarisation's ε₁ first rises through zero at 1.10 eV, but with an ε₂ of 21 that is too damped to count as a plasmon. The lowest zero that is sharp, or has little loss, is the plasmon at 12.71 eV.", "Up to 8 eV, the mean ε₂ of the transitions between bands has a local peak of 29 at 2.2 eV. For light polarised along a, the ε₂ of the transitions between bands is already over 1 at 0.3 eV, the lowest energy that is looked at, so no onset is given. A clear window, in which it stays under 1 just above the plasmon, is looked for only where the plasmon lies under 5 eV.", "At 633 nm, depending on the polarisation, it reflects 54% along a, 54% along b and 51% along c, a contrast of 3 points.", "Between 0.5 and 5 eV, a small sphere of it in water absorbs with its most prominent peak at 1.21 eV, where its cross-section for each volume is 5.5 μm² per μm³ and ε is 4.0 + 18i for the polarisation that absorbs most. By 5 eV that cross-section has risen further, to 47. The sphere's plasmon needs ε₁ near −3.5 and a small ε₂.", "From 0.48 eV to 1.11 eV, ε₁ is negative for one polarisation and positive for another, and that is the widest of several such stretches. But to count as hyperbolic it has to be larger in size than ε₂ in both, and no such range is 0.05 eV wide. Within that stretch it comes nearest at 0.76 eV, where ε is −8.3 + 40i along a, 12 + 42i along b and −18 + 42i along c."]}, "run_times": {"this_property": ["r²SCAN single point with independent-particle optics (16 atoms, 240 k-points, 120-point k-mesh for the optics, 268 bands, k·p interpolation between the k-points): 4.4 min on 4 vCPUs (Intel Xeon)."]}}